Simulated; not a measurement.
{"formula": "CaAsSe3", "space_group": "P2_1/c", "property": "Bader charges", "method": {"name": "r²SCAN+rVV10, with Bader's analysis of the density", "program": "our DFT code", "known_error": "In our tests on over 100 crystals, our DFT code's and VASP's mean charges of an element differed by 0.01 e in the median, and by about 0.3 e at most, in perchlorates, where our DFT code's match a calculation with all the electrons."}, "notes": ["Sites are numbered by element in the order of the structure's list, and are given only where an element's atoms differ by 0.05 e or more.", "A Bader charge is not an oxidation state: in a salt it's usually smaller, and in an alloy it also counts how the atoms share the space.", "Our own script averages the atoms' charges, and gives any maximum of the density on a bond between two like atoms of a non-metal or metalloid to those atoms.", "The remaining notes are on the crystal's structure and ground state.", "The gap in r²SCAN+rVV10 is typically 20 to 30% too narrow, by our tests."], "values": {"mean_charges_e": {"Ca": 1.54, "As": 0.48, "Se": -0.67}, "charges_of_unlike_sites_e": {"Se1": -0.71, "Se2": -0.66, "Se3": -0.65}, "mean_basin_volumes_Å3": {"Ca": 14.7, "As": 17.4, "Se": 32.4}}, "structure": {"cell": {"a": 6.979, "b": 7.603, "c": 11.728, "beta": 123.74}, "sites": [["Ca", "4e", 0.2126, 0.1159, 0.2535], ["As", "4e", 0.1427, 0.6128, 0.0697], ["Se", "4e", 0.0978, 0.1782, 0.932], ["Se", "4e", 0.2845, 0.7116, 0.9442], ["Se", "4e", 0.41, 0.0214, 0.7753]], "relaxed_in": "r²SCAN+rVV10", "starting_structure": "a calculated one from the Alexandria database"}, "ground_state": {"method": "r²SCAN+rVV10", "program": "our DFT code", "energy_above_hull_meV_per_atom": 69, "magnetic_order": "none"}, "run_times": {"this_property": ["Our DFT code, r²SCAN+rVV10 single point with Bader charges (20 atoms, 72 k-points): 28 s on 16 vCPUs (Intel Xeon)."]}}